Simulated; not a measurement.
{"formula": "V4O7", "space_group": "P-1", "property": "a calculation that gave no result", "of": {"calculation": "spin-polarised G₀W₀", "settings": {"start": "r²SCAN+U"}}, "method": {"name": "spin-polarised G₀W₀, for the crystal as relaxed in r²SCAN+U (U = 1 eV on V)", "program": "VASP 6.6.1"}, "notes": ["The remaining notes are on the crystal's structure and ground state.", "In our tests on oxides, the gap in r²SCAN with a U missed measured ones by 0.5 eV on average, and was about as often too wide as too narrow.", "r²SCAN+U can choose the wrong magnetic order, or give one to a crystal that really has none."], "caution": "The crystal's structure or ground state is in some doubt; see the notes after the results.", "structure": {"cell": {"a": 5.553, "b": 6.854, "c": 6.966, "alpha": 63.31, "beta": 71.54, "gamma": 76.48}, "sites": [["V", "2i", 0.193, 0.0972, 0.2565], ["V", "2i", 0.1868, 0.102, 0.7542], ["V", "2i", 0.2754, 0.632, 0.5925], ["V", "2i", 0.2776, 0.6259, 0.0894], ["O", "2i", 0.03, 0.1689, 0.0155], ["O", "2i", 0.0851, 0.4001, 0.2513], ["O", "2i", 0.1655, 0.7725, 0.3021], ["O", "2i", 0.201, 0.944, 0.5726], ["O", "2i", 0.3576, 0.3294, 0.593], ["O", "2i", 0.4041, 0.525, 0.8496], ["O", "2i", 0.4528, 0.8902, 0.8709]], "relaxed_in": "r²SCAN+U (U = 1 eV on V)", "starting_structure": "a measured one from the Crystallography Open Database"}, "ground_state": {"method": "r²SCAN+U", "program": "our DFT code", "energy_above_hull_meV_per_atom": 0, "magnetic_order": "ferromagnetic"}, "notes_on_the_results": {"notes": ["In VASP the d electrons didn't stay in the orbitals that they fill in the ground state.", "The remaining notes are on the crystal's structure and ground state.", "Learned potentials relaxed some other structures of this formula and put them higher, and DFT didn't calculate them, so one may still be lower."]}, "run_times": {"this_calculation": ["VASP, G₀W₀@r²SCAN+U quasiparticle energies with their ground state (22 atoms, 2 k-points, 608 bands, 100 eV screening cutoff, spin-polarised): 5.5 min on 16 vCPUs (AMD EPYC)."]}}